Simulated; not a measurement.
{"formula": "SnRuSe", "space_group": "P2_1/c", "property": "Bader charges", "method": {"name": "r²SCAN, with Bader's analysis of the density", "program": "our DFT code", "known_error": "In our tests on over 100 crystals, our DFT code's and VASP's mean charges of an element differed by 0.01 e in the median, and by about 0.3 e at most, in perchlorates, where our DFT code's match a calculation with all the electrons."}, "notes": ["A Bader charge is not an oxidation state: in a salt it's usually smaller, and in an alloy it also counts how the atoms share the space.", "Our own script averages the atoms' charges, and gives any maximum of the density on a bond between two like atoms of a non-metal or metalloid to those atoms.", "Electrons between the atoms, as in an electride, count as an atom's unless the density has a maximum there.", "The values leave out spin–orbit coupling."], "values": {"mean_charges_e": {"Sn": 0.59, "Ru": -0.17, "Se": -0.42}, "mean_basin_volumes_Å3": {"Sn": 21.5, "Ru": 17.8, "Se": 21.6}}, "structure": {"cell": {"a": 6.462, "b": 6.33, "c": 6.465, "beta": 112.68}, "sites": [["Sn", "4e", 0.1309, 0.1391, 0.3768], ["Ru", "4e", 0.3006, 0.5077, 0.3126], ["Se", "4e", 0.3476, 0.6352, 0.6793]], "relaxed_in": "r²SCAN", "starting_structure": "a calculated one from the Alexandria database"}, "ground_state": {"method": "r²SCAN", "program": "our DFT code", "energy_above_hull_meV_per_atom": 88, "magnetic_order": "none"}, "run_times": {"this_property": ["Our DFT code, r²SCAN single point with Bader charges (12 atoms, 360 k-points): 21 s on 16 vCPUs (AMD EPYC)."]}}